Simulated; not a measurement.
{"formula": "K2V2O5", "space_group": "C2/m", "property": "effective masses", "method": {"name": "r²SCAN+U without spin–orbit coupling or phonons, as the bare bands' conductivity masses, averaged over each edge's carriers at 300 K", "program": "The DFT code and BoltzTraP2 26.3.1"}, "notes": ["A carrier's mass is the harmonic mean over directions.", "The distance to the next band is the least at one k-point, among the states within 0.1 eV of the edge.", "The moments are held in their order, which a real crystal may have lost at 300 K. Another order, even of nearly the same energy, can halve or double a heavy mass.", "Values are capped at 50 mₑ. A heavier mass is only rough, and the interpolation's noise can make it far too light.", "These masses can depend strongly on the U, and with the same U two codes differed by a quarter in one of our tests. Real carriers in such a crystal may hop as small polarons, which are left out.", "The remaining notes are on the crystal's structure and ground state.", "r²SCAN+U can choose the wrong magnetic order, or give one to a crystal that really has none.", "A U can give moments to a compound with one d electron that really has none, as it does the metal SrVO₃, and VO₂, whose ions really pair."], "caution": "Some of these results are doubtful; see the notes after them.", "values": {"electron_mass_mₑ": 3.0, "electron_masses_by_direction_mₑ": {"along b": 1.1, "at 3° from c": 20, "at 3° from the normal to the bc plane": "over 50"}, "electron_density_of_states_mass_mₑ": 8.0, "effective_density_of_conduction_states_at_300_K_per_cm3": 5.6e+20, "distance_to_the_next_conduction_band_of_its_spin_eV": 0.05, "hole_mass_mₑ": 8.6, "hole_masses_by_direction_mₑ": {"along b": 4.9, "along a": 7.0, "normal to the ab plane": "over 50"}, "hole_density_of_states_mass_mₑ": 11, "effective_density_of_valence_states_at_300_K_per_cm3": 8.8e+20, "distance_to_the_next_valence_band_of_its_spin_eV": 0.0}, "structure": {"cell": {"a": 10.847, "b": 3.848, "c": 6.537, "beta": 101.34}, "sites": [["K", "4i", 0.4078, 0, 0.6686], ["V", "4i", 0.1497, 0, 0.8978], ["O", "2a", 0, 0, 0], ["O", "4i", 0.1321, 0, 0.6396], ["O", "4i", 0.3228, 0, 0.0335]], "relaxed_in": "r²SCAN+U (U = 1 eV on V)", "starting_structure": "a calculated one from the Alexandria database"}, "ground_state": {"method": "r²SCAN+U", "program": "dft", "energy_above_hull_meV_per_atom": 18, "magnetic_order": "antiferromagnetic"}, "notes_on_the_results": {"notes": ["Electrons: 1.07 mₑ along b, 19.6 at 3° from c and 92 at 3° from the normal to the bc plane, with a harmonic mean of 3.02. Their density-of-states mass, with all bands and valleys, is 7.96 mₑ. At the edge's own wavevector, the next band of its spin lies 0.24 eV higher. Among the states within 0.1 eV of the edge, that vertical distance falls to about 0.05 eV.", "Holes: 4.94 mₑ along b, 6.95 along a and 230 normal to the ab plane, with a harmonic mean of 8.55. Their density-of-states mass, with all bands and valleys, is 10.7 mₑ. At the edge's own wavevector, the next band of its spin lies 0.40 eV lower. Among the states within 0.1 eV of the edge, that vertical distance falls to zero.", "The gap of these bands, 1.73 eV, is well under HSE06's, 3.25, but HSE06 can overstate the gaps of such compounds, so either may be the nearer.", "The magnetic cell is twice as large as the crystal's primitive cell. That folds the bands, so the next band can be the same one, brought from another wavevector."], "on_the_method": {"known_error": "We have no test on magnets or on bands as narrow as its electrons' and holes', whose masses depend strongly on the functional and the U, and whose real carriers often hop as small polarons."}}, "run_times": {"this_property": ["r²SCAN+U single point with band energies, 6 runs (18 atoms, 150 k-points, spin-polarised): from 9 s (bands at 1 k-point) to 44 s (bands at 320 k-points) on 16 vCPUs (Intel Xeon), summing to 2.6 min.", "BoltzTraP2, band interpolation and Boltzmann transport (18 atoms, 8 bands, 575 irreducible k-points): 5 s on 4 vCPUs (AMD EPYC).", "Together these used 43 vCPU-minutes."]}}